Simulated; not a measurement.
{"formula": "Sc2Fe3Al9", "space_group": "C2/c", "property": "relaxed structure and formation energy", "method": {"name": "r²SCAN", "program": "dft", "known_error": "On magnetic metals in our tests, it missed measured formation enthalpies by 0.08 eV per atom and volumes by 2% on average. Its competing phases and elements may have used any of our builds. Put on one zero, their energies agreed within 0.13 meV per atom in nine of ten, but about one magnetic run in fifty ended in another state."}, "notes": ["A learned potential took the relaxation's first steps, and DFT finished it. No distortion of lower symmetry was looked for, except any that an order of spins or orbitals brings, so the crystal may be unstable against one.", "The hull is built from a list of measured and predicted phases of these elements, in the same method. Most of those were relaxed by a learned potential and then loosely by DFT, which in a few left the potential's cell as it was.", "In our tests the cohesive energies of 22 transition metals missed by 0.4 eV per atom on average, and a compound carries its elements' errors in proportion.", "The states at the Fermi level are averaged over about 0.1 eV.", "A label such as Fe1 counts that element's sites, in the structure's order.", "The formation energy is relative to hcp Sc (ferromagnetic in r²SCAN, unlike the real metal; the moments lower that metal by about 40 meV per Sc atom), ferromagnetic bcc Fe and fcc Al.", "Our list of phases has no other structure of this formula, so none was compared.", "r²SCAN puts the magnetic metals Cr, Fe and Co too low in energy beside many of their compounds, so one that has been made can seem unstable, most of all where that element is among its competing phases. In our tests, the formation energies of CoSb, Co₂P, Zr₂Co, HfCo₂, FeGe, FeSi and Cr₃Si lay about 0.1 to 0.2 eV per atom above measured ones, but those of Pt's alloys with Cr or Fe (CrPt₃, FePt, FePt₃ and Fe₃Pt) lay about as far below.", "r²SCAN can give a metal moments that are too large, or that the real one lacks, and can choose the wrong order."], "values": {"formation_energy_eV_per_atom": -0.352, "energy_above_hull_meV_per_atom": 59, "cohesive_energy_eV_per_atom": 4.24, "band_gap_eV": 0.0, "states_at_fermi_level_per_eV_per_atom": 0.46, "unenhanced_sommerfeld_coefficient_mJ_per_K2_per_mol_of_atoms": 1.08, "density_g_per_cm3": 3.89, "volume_Å3_per_atom": 15.24, "magnetic_order": "antiferromagnetic", "kind_of_order_is_decided_in_this_method": true, "net_moment_μB_per_formula_unit": 0.0, "dimensions_of_bonding": 3, "is_polar": false, "nearest_neighbours_Å": {"Fe–Al": 2.42, "Sc–Al": 2.9}, "neighbours": {"Sc": "11 Al at 2.90 to 3.04 Å and 6 Fe at 3.21 to 3.43 Å", "Fe1": "8 Al at 2.45 to 2.56 Å and 4 Sc (2 at 3.31 and 2 at 3.32 Å)", "Fe2": "8 Al at 2.42 to 2.55 Å and 1 Sc at 3.21 Å", "Al1 and Al4": "2 Fe at 2.42 to 2.45 Å, 6 Al at 2.69 to 2.87 Å and 2 Sc at 2.90 to 2.94 Å", "Al2 and Al5": "3 Fe at 2.44 to 2.56 Å, 5 Al at 2.68 to 2.81 Å and 3 Sc at 2.91 to 2.97 Å", "Al3": "3 Fe (1 at 2.50, 1 at 2.54 and 1 at 2.55 Å), 5 Al at 2.62 to 2.85 Å and 2 Sc at 3.02 and 3.04 Å"}, "lowest_mixture_of_other_formulas": [{"formula": "ScFe4Al8", "space_group": "I4/mmm", "share_of_atoms": 0.696, "formation_energy_eV_per_atom": -0.369, "structure_is_from": "the Materials Project"}, {"formula": "ScAl2", "space_group": "Fd-3m", "share_of_atoms": 0.161, "formation_energy_eV_per_atom": -0.53, "structure_is_from": "the Materials Project"}, {"formula": "ScAl3", "space_group": "Pm-3m", "share_of_atoms": 0.143, "formation_energy_eV_per_atom": -0.481, "structure_is_from": "the Materials Project"}], "energy_above_that_mixture_meV_per_atom": 59}, "structure": {"cell": {"a": 12.837, "b": 7.259, "c": 10.109, "beta": 115.03}, "sites": [["Sc", "8f", 0.172, 0.0774, 0.2486], ["Fe", "4c", 0.25, 0.25, 0], ["Fe", "8f", 0.0867, 0.2403, 0.5042], ["Al", "4e", 0, 0.3448, 0.25], ["Al", "8f", 0.0586, 0.0806, 0.9253], ["Al", "8f", 0.0991, 0.4136, 0.0505], ["Al", "8f", 0.1101, 0.3122, 0.749], ["Al", "8f", 0.225, 0.4121, 0.4296]], "relaxed_in": "r²SCAN", "before_relaxation": {"source": "a calculated one from the Alexandria database", "space_group": "C2/c", "cell": {"a": 12.717, "b": 7.282, "c": 10.111, "beta": 114.69}, "sites": [["Sc", "8f", 0.1697, 0.0823, 0.2493], ["Fe", "4c", 0.25, 0.25, 0], ["Fe", "8f", 0.0863, 0.2421, 0.501], ["Al", "4e", 0, 0.3508, 0.25], ["Al", "8f", 0.0593, 0.0797, 0.9279], ["Al", "8f", 0.1001, 0.4145, 0.05], ["Al", "8f", 0.1123, 0.3064, 0.7482], ["Al", "8f", 0.2274, 0.4145, 0.4311]]}}, "notes_on_the_results": {"notes": ["Against the structure on which the magnetic orders were first compared, the lowest one's relaxation shifts atoms by up to 0.05 Å."]}, "run_times": {"relaxation_and_ground_state": ["The learned potential PET-OMat, first guess at the structure, which DFT may not use (28 atoms): 7 s on 4 vCPUs (AMD EPYC).", "r²SCAN single point, 30 runs: from 10 s (28 atoms, 108 k-points, light settings) to 1.7 min (28 atoms, 108 k-points, spin-polarised, light settings) on 16 vCPUs (AMD EPYC), summing to 21 min.", "r²SCAN relaxation, 3 runs (spin-polarised): from 51 s (28 atoms, 100 k-points, 6 steps) to 94 s (28 atoms, 100 k-points, 7 steps) on 16 vCPUs (AMD EPYC), summing to 3.6 min.", "r²SCAN single point with band energies (56 atoms, 120 k-points, bands at 98 k-points, spin-polarised): 2.9 min on 16 vCPUs (AMD EPYC).", "Together these used 7.3 vCPU-hours."]}}